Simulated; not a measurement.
{"formula": "Fe5O7", "space_group": "Cm", "property": "a calculation that gave no result", "of": {"calculation": "a core-hole calculation", "settings": {"element": "Fe", "functional": "r2scan+u"}}, "method": {"name": "a core-hole calculation in r²SCAN+U, for the crystal as relaxed in r²SCAN+U (U = 2.5 eV on Fe)", "program": "dft"}, "notes": ["The remaining notes are on the crystal's structure and ground state.", "In our tests on oxides, the gap in r²SCAN with a U missed measured ones by 0.5 eV on average, and was about as often too wide as too narrow.", "r²SCAN+U can choose the wrong magnetic order, or give one to a crystal that really has none.", "With a U, an order of the d orbitals can distort a crystal far more than it really does."], "structure": {"cell": {"a": 9.618, "b": 2.882, "c": 8.766, "beta": 105.07}, "sites": [["Fe", "2a", 0, 0, 0], ["Fe", "2a", 0.1067, 0, 0.4027], ["Fe", "2a", 0.217, 0, 0.826], ["Fe", "2a", 0.4116, 0, 0.5965], ["Fe", "2a", 0.8072, 0, 0.222], ["O", "2a", 0.0619, 0, 0.6267], ["O", "2a", 0.1435, 0, 0.1956], ["O", "2a", 0.369, 0, 0.0423], ["O", "2a", 0.4572, 0, 0.3697], ["O", "2a", 0.6068, 0, 0.9084], ["O", "2a", 0.7631, 0, 0.4692], ["O", "2a", 0.844, 0, 0.7706]], "relaxed_in": "r²SCAN+U (U = 2.5 eV on Fe)", "starting_structure": "a calculated one from the Materials Project"}, "ground_state": {"method": "r²SCAN+U", "program": "dft", "energy_above_hull_meV_per_atom": 126, "magnetic_order": "ferrimagnetic"}, "notes_on_the_results": {"notes": ["The DFT code gave no binding energy, since with the hole the supercell's moments or occupations changed by more than it allows for a hole.", "The remaining notes are on the crystal's structure and ground state.", "The crystal's relaxation began in space group C2/m with 12 atoms in the primitive cell, and didn't keep that symmetry."]}, "run_times": {"this_calculation": ["r²SCAN+U single point (12 atoms, 80 k-points, spin-polarised): 19 s on 4 vCPUs (AMD EPYC).", "PBEsol+U DFPT permittivity and Born charges with their ground state (12 atoms, 288 k-points, further k-points of its own for the field's response, spin-polarised): 97 s on 16 vCPUs (AMD EPYC).", "pydefect, image-charge correction: 1 s on 4 vCPUs (AMD EPYC).", "r²SCAN+U ΔSCF core-level binding energy from a ground state and a core-hole run (60 atoms, 16 k-points, spin-polarised): 5.3 min on 16 vCPUs (AMD EPYC).", "r²SCAN+U ΔSCF core-level binding energy from a ground state and a core-hole run, with its final state rejected (60 atoms, 16 k-points, spin-polarised): 3.8 min on 16 vCPUs (AMD EPYC).", "Together these used 2.9 vCPU-hours."]}}